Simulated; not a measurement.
{"formula": "In2Sn2Te5", "space_group": "C2/m", "property": "dielectric response", "method": {"name": "r²SCAN perturbation theory for the field, and r²SCAN+rVV10 finite displacements for the vibrations, at 0 K", "program": "dft", "known_error": "In our tests against measurements, in r²SCAN, electronic permittivities were typically 5% off (81 crystals)."}, "notes": ["The values leave out spin–orbit coupling."], "caution": "Some of these results are doubtful; see the notes after them.", "structure": {"cell": {"a": 15.241, "b": 4.433, "c": 11.533, "beta": 123.96}, "sites": [["In", "4i", 0.217, 0, 0.6023], ["Sn", "4i", 0.4007, 0, 0.0739], ["Te", "2a", 0, 0, 0], ["Te", "4i", 0.1829, 0, 0.812], ["Te", "4i", 0.3965, 0, 0.5833]], "relaxed_in": "r²SCAN+rVV10", "starting_structure": "a calculated one from the Alexandria database"}, "values": {"static_permittivity": null, "electronic_permittivity": null, "ionic_permittivity": null, "refractive_index": null, "principal_refractive_indices": null, "birefringence": null, "reflectance_below_the_gap": null, "electronic_polarisability_Å3_per_formula_unit": null, "static_permittivity_tensor": null, "electronic_permittivity_tensor": null, "born_charges_e": null, "infrared_active_frequencies_cm-1": null, "permittivity_that_each_adds": null, "other_optical_frequencies_cm-1": null, "highest_polar_longitudinal_frequency_cm-1": null}, "ground_state": {"method": "r²SCAN+rVV10", "program": "dft", "energy_above_hull_meV_per_atom": 98, "magnetic_order": "none"}, "notes_on_the_results": {"notes": ["Those differ slightly, which adds to the error of any difference between the runs, and can by itself fail a check.", "The numbers that follow are only as calculated, and are too unsure to count as results. In r²SCAN+rVV10 the least direct gap is only 0.16 eV, under our limit of 0.3 eV, below which the response to a field may not be converged.", "Electronic permittivity ε∞, with the ions held: 25.53 along b, and from 14.01 to 27.82 in the plane of a and c, with a mean of 22.45. Well below the gap and above the vibrations, the mean gives a refractive index of 4.739, and the birefringence is 1.531. The least direct gap is only 0.16 eV in r²SCAN+rVV10, whose gaps are usually too narrow, so the electronic permittivity and the figures that grow with it may be too large. In our tests r²SCAN's ε∞ was 7% above measurement in GaAs, but 29% in Cu₂O, whose band edge has d states.", "Born charges in e, as means over directions: In +2.79 (principal values +1.21, +1.99 and +5.17), Sn +4.40 (principal values +2.92, +5.07 and +5.20), Te1 −4.32 (principal values −7.51, −4.67 and −0.76), Te2 −2.52 (principal values −3.92, −3.22 and −0.43), Te3 −2.51 (principal values −3.56, −2.88 and −1.09).", "The static permittivity is too unsure to count as a result. A polar vibration, at 7i cm⁻¹, is too near zero to tell whether the crystal would distort, since for such a vibration a real frequency under 20 cm⁻¹ can't be told from an imaginary one. From the electrons and the real vibrations alone, the static permittivity would be 42.9 along b, and from 20.2 to 54.7 in the plane of a and c, with a mean of 39.3. That leaves out a polar vibration that came out imaginary or at zero, so a real crystal's value may be far higher for a field along that vibration's dipole.", "Optical vibrations at Γ, without the longitudinal shift, run from 7i to 196 cm⁻¹, and number 24. Other imaginary ones lie at 7i cm⁻¹. The lowest optical vibration's kinetic energy is 45% Te, 30% In and 25% Sn, and the highest one's 63% In and 37% Te. With the field that a long polar wave brings, the polar vibrations reach 186 cm⁻¹ at most, so the highest frequency is still the 196 of one that isn't polar.", "By site, the lowest vibration's kinetic energy is 30% In, 25% Te3, 25% Sn and 16% Te2.", "The remaining notes are on the crystal's structure and ground state.", "In r²SCAN+rVV10, a gap as narrow as this crystal's is often half the real one, or less."]}, "run_times": {"this_property": ["r²SCAN+rVV10 finite-difference Γ-point phonons with their ground state, 2 runs (9 atoms): 64 s (120 k-points) and 13 min (480 k-points) on 16 vCPUs.", "r²SCAN DFPT permittivity and Born charges with their ground state (9 atoms, 120 k-points, 1,440-point k-mesh for the field's response in a reduced basis): 5.8 min on 32 vCPUs (AMD EPYC).", "r²SCAN DFPT permittivity and Born charges with their ground state (9 atoms, 480 k-points, further k-points of its own for the field's response): 7.2 min on 16 vCPUs (Intel Xeon).", "Together these used 8.7 vCPU-hours."]}}